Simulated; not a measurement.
{"formula": "SrTeO4", "space_group": "Pbcn", "property": "doping limits", "method": {"name": "r²SCAN supercells of the charged native defects, at one k-point, corrected for their size, and set against HSE06's band edges", "program": "VASP 6.6.1, with our DFT code for the band edges and the permittivity, and pydefect 0.10.1 for the correction", "known_error": "Where two crystals' limits differed by 0.75 eV or more, the one with the lower value had reached the higher measured carrier density in 26 of 26 p-type pairs, mostly against three oxides, and 36 of 47 n-type ones, and in wide gaps the limits can be too hopeful by 0.7 eV or more."}, "notes": ["The limits are from vacancies of Sr, Te and O; interstitial Sr, Te and O; the antisites O on Sr, O on Te, Sr on O, Te on O, Te on Sr and Sr on Te. Net charges are in brackets, with any spin. With its electrons paired, each is taken at its usual charges, or, if it has none, at growing charges of both signs, up to one that is too great for it, and beyond 4 only as far as its ions' full charges lead. Unpaired electrons are tried where one of those states has a level for them. A listed state needn't be the defect's stable one anywhere in the gap, and at a high charge may include carriers that the host traps beside it. The supercell has 96 atoms, and its images lie 11.2 Å apart. There, at one mean-value k-point, away from Γ, VASP relaxed 95 defect structures with PBEsol, and then, with r²SCAN, each defect's best at each charge that it held. A relaxation stops, often at its first step in the second functional, once it is predicted to gain under 4 meV more in the first or 8 meV in the second, and that gain is counted. One that runs out of steps may have up to 50 meV left. The size correction (after Kumagai and Oba) uses a static permittivity of 7.2 to 12.7 by axis.", "A limit is the Fermi level at which the first of these native defects costs nothing, and says nothing of whether a dopant dissolves or is shallow.", "The remaining notes are on the crystal's structure and ground state.", "The gap in r²SCAN is typically 20 to 30% too narrow, by our tests."], "structure": {"cell": {"a": 5.6, "b": 13.15, "c": 5.03}, "sites": [["Sr", "4c", 0, 0.1664, 0.25], ["Te", "4c", 0, 0.4302, 0.25], ["O", "8d", 0.1874, 0.4577, 0.5724], ["O", "8d", 0.2143, 0.3333, 0.1314]], "relaxed_in": "r²SCAN", "starting_structure": "a measured one from the Crystallography Open Database"}, "values": {"host_band_gap_eV": 4.32, "p_type_limit_above_valence_band_eV": null, "n_type_limit_below_conduction_band_eV": null, "growth_for_these_limits": "the best for each doping", "are_only_lower_bounds": true}, "ground_state": {"method": "r²SCAN", "program": "our DFT code", "energy_above_hull_meV_per_atom": 0, "magnetic_order": "none"}, "notes_on_the_results": {"notes": ["Aligned by the mean electrostatic potential, HSE06's valence-band top lies 0.85 eV below r²SCAN's, and its conduction-band bottom 0.35 eV above r²SCAN's, whose gap is 3.12 eV with the supercell's settings. These values leave out spin–orbit coupling, which hardly changes the ground state's gap. HSE06 can make a gap this wide too narrow, and both limits too hopeful. In our tests the limits were up to 0.7 eV too hopeful in main-group oxides and nitrides, and the gaps fell shortest in salts, while those of titanates and a tantalate were about right. The chemical potentials are bounded by the crystal's competing phases, calculated in our DFT code with r²SCAN at 0 K, and by O₂ at 1000 K and 1 bar, with free energies from CODATA and the NIST-JANAF tables. Any lower form of its own formula is ignored.", "p-type limit: not settled, since a calculation gave no energy for interstitial Te (6+), which might pin first. The structures that did settle put it at 1.22 eV or more, counted from the valence-band top into the gap. With the Fermi level at that value, Te on Sr (2+) and interstitial Sr (2+) cost nothing. This is with chemical potentials, counted from the elements at 0 K, of −6.01 eV for Sr, −1.36 eV for Te and −1.10 eV for O, in equilibrium with O₂ gas at 1000 K and 1 bar.", "In that growth, with the Fermi level at the valence-band top, the formation energies, in the order in which the donors would pin it, are −2.44 eV for Te on Sr (2+), −2.44 eV for interstitial Sr (2+), −2.09 eV for the O vacancy (2+), −3.99 eV for interstitial Te (4+), −3.31 eV for Sr on O (4+), −3.18 eV for Te on O (4+), −2.29 eV for Sr on O (3+, spin 1/2), −3.65 eV for Te on O (5+, spin 1/2), −4.31 eV for Te on O (6+), −0.60 eV for the O vacancy (+, spin 1/2), −1.74 eV for interstitial Te (3+, spin 1/2), −0.86 eV for Sr on O (2+), −1.18 eV for Te on O (3+, spin 1/2), 0.04 eV for Te on O (2+), 0.24 eV for Te on Sr (+, spin 1/2), 5.01 eV for O on Sr (2+, spin 1), 3.00 eV for Te on O (+, spin 1/2), 6.12 eV for O on Sr (+, spin 1/2) and 8.32 eV for O on Te (+, spin 1/2). Te on Sr (2+) has 6 O at 2.06 to 2.53 Å, where Sr had 6 O at 2.50 to 2.57 Å.", "n-type limit: not settled, since a calculation gave no energy for the Te vacancy (6−), which might pin first. The structures that did settle put it at −0.11 eV or more, counted from the conduction-band bottom into the gap. Only with the Fermi level at that value would interstitial O (2−) cost nothing. This is with chemical potentials, counted from the elements at 0 K, of −5.69 eV for Sr, −1.22 eV for Te and −1.21 eV for O, in equilibrium with solid Sr₃TeO₆ from the Materials Project and solid Sr₃Te₄O₁₁ from the Materials Project.", "In that growth, with the Fermi level at the conduction-band bottom, the formation energies, in the order in which the acceptors would pin it, are 0.22 eV for interstitial O (2−), 0.37 eV for the Sr vacancy (2−), 2.15 eV for Sr on Te (4−), 3.37 eV for Te on O (4−), 2.62 eV for Sr on Te (3−, spin 1/2), 3.54 eV for O on Sr (4−), 3.44 eV for O on Sr (3−, spin 1/2), 4.87 eV for O on Te (4−), 1.35 eV for interstitial O (−, spin 1/2), 4.08 eV for Te on O (3−, spin 1/2), 2.94 eV for Sr on O (2−), 4.74 eV for O on Te (3−, spin 1/2), 4.26 eV for Te on O (2−), 4.28 eV for O on Sr (2−), 6.00 eV for O on Te (2−, spin 1), 3.10 eV for the Sr vacancy (−, spin 1/2), 5.23 eV for O on Sr (−, spin 1/2), 5.27 eV for Te on O (−, spin 1/2) and 7.50 eV for O on Te (−, spin 3/2). Where a defect costs more at a greater charge, by these energies it never takes that charge with the Fermi level in the gap. For Sr on O (4−) there is only a rough estimate from PBEsol, by which it would pin the Fermi level later. Interstitial O (2−) has 1 Te at 1.92 Å and 3 Sr at 2.55 to 2.69 Å, and one O atom has moved 0.9 Å away from it.", "O on Sr (4+), O on Sr (3+), O on Te (2+), Te on O (8+), Te on O (7+), Te on Sr (4+) and Te on Sr (3+) are left out, since each doesn't hold that charge here, and takes electrons from the valence band or from distant atoms. O on Te (6−) and Sr on O (−) are left out, since each doesn't hold that charge here, and gives electrons to the conduction band or to distant atoms. O on Te (5−) is left out, since it gave no energy, so a limit may in truth lie deeper in the gap. Whether a defect holds a charge was tested only in PBEsol or r²SCAN, so a state that is left out might be held with the Fermi level between r²SCAN's band edge and HSE06's. One of the runs for each of O on Te (2+), O on Sr (2−), O on Sr (4−), O on Te (4−) and O on Te (6−) gave no usable energy, so a cheaper form may have been missed."]}, "run_times": {"this_property": ["Our DFT code, r²SCAN single point (24 atoms, 24 k-points): 13 s on 4 vCPUs (Intel Xeon 6975P-C).", "Our DFT code, HSE06 single point with band energies (24 atoms, 18 k-points, bands at 1 k-point): 83 s on 16 vCPUs (AMD EPYC).", "Our DFT code, r²SCAN single point with band energies (24 atoms, 64 k-points, bands at 4 k-points): 21 s on 4 vCPUs (AMD EPYC).", "Our DFT code, r²SCAN DFPT Γ-point phonons, permittivity and Born charges with their ground state (24 atoms, 24 k-points, further k-points of its own for the field's response): 5.6 min on 4 vCPUs (Intel Xeon Platinum 8259CL).", "pydefect, finite-size charge corrections, 128 runs: 2 to 5 s each on 4 vCPUs, summing to 5.4 min.", "Our DFT code, r²SCAN DFPT permittivity and Born charges with their ground state (24 atoms, 24 k-points, further k-points of its own for the field's response): 30 s on 16 vCPUs (AMD EPYC).", "Our DFT code, RPA@r²SCAN dielectric matrix at one q-point with its ground state (24 atoms, 2 k-points, 1,545 empty bands, 150 eV screening cutoff): 43 s on 16 vCPUs (AMD EPYC).", "Our DFT code, DD-RSH-CAM single point (24 atoms, 18 k-points): 82 s on 16 vCPUs (AMD EPYC).", "Our DFT code, DD-RSH-CAM's screened stand-in single point with band energies (24 atoms, 18 k-points, bands at 1 k-point): 93 s on 16 vCPUs (AMD EPYC).", "Its runs, timed or not, include those on the perfect crystal, and any on an element, but not those behind its hull of competing phases."]}}